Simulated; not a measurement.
{"formula": "Cs2MnSiSe4", "space_group": "Fddd", "property": "Bader charges", "method": {"name": "r²SCAN+rVV10, with Bader's analysis of the density", "program": "our DFT code", "known_error": "In our tests on over 100 crystals, our DFT code's and VASP's mean charges of an element differed by 0.01 e in the median, and by about 0.3 e at most, in perchlorates, where our DFT code's match a calculation with all the electrons."}, "notes": ["A Bader charge is not an oxidation state: in a salt it's usually smaller, and in an alloy it also counts how the atoms share the space.", "Our own script averages the atoms' charges, and gives any maximum of the density on a bond between two like atoms of a non-metal or metalloid to those atoms.", "The remaining notes are on the crystal's structure and ground state.", "Without a U, the gap in r²SCAN+rVV10 of a compound with moments on an open d shell can be several times too narrow.", "r²SCAN+rVV10 can choose the wrong magnetic order, or give one to a crystal that really has none."], "values": {"mean_charges_e": {"Cs": 0.82, "Mn": 1.05, "Si": 2.2, "Se": -1.22}, "mean_basin_volumes_Å3": {"Cs": 40.4, "Mn": 15.0, "Si": 8.3, "Se": 40.7}}, "structure": {"origin_choice": 2, "cell": {"a": 6.105, "b": 13.837, "c": 25.278}, "sites": [["Cs", "16g", 0.125, 0.125, 0.3025], ["Mn", "8a", 0.125, 0.125, 0.125], ["Si", "8b", 0.125, 0.125, 0.625], ["Se", "32h", 0.0957, 0.2808, 0.8232]], "relaxed_in": "r²SCAN+rVV10", "starting_structure": "a calculated one from the Alexandria database"}, "ground_state": {"method": "r²SCAN+rVV10", "program": "our DFT code", "energy_above_hull_meV_per_atom": 14, "magnetic_order": "antiferromagnetic"}, "run_times": {"this_property": ["Our DFT code, r²SCAN+rVV10 single point with Bader charges (32 atoms, 48 k-points, spin-polarised): 3.0 min on 16 vCPUs (Intel Xeon)."]}}